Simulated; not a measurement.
{"formula": "U2TaS6", "space_group": "P2_1/c", "property": "refractive index and optical absorption", "method": {"name": "r²SCAN by independent particles, moved to HSE06's gap, without excitons, local fields, phonons or spin–orbit coupling", "program": "dft", "known_error": "We have no test on magnets, and in our tests on 54 other crystals with direct gaps over 1.2 eV, it missed the refractive index measured below the gap by 3% on average."}, "notes": ["Spin–orbit coupling, which is left out, splits a partly filled f shell, and may change the gap and this spectrum markedly.", "The onsets share the error of HSE06's gap. We have no test on such magnets, and in our tests on four magnetic dioxides of actinides HSE06 missed the measured gap by 0.3 eV on average.", "The remaining notes are on the crystal's structure and ground state.", "A partly filled 5f shell has several states in r²SCAN, and a calculation can end in one that is up to 0.1 eV per atom above the lowest, with another gap and another ranking of the magnetic orders.", "The ground state's moments on uranium are the spins alone, without the orbital moments that spin–orbit coupling brings. The real moments on uranium, and their order, may be quite different, or they may vanish.", "r²SCAN puts the filled 5f levels of uranium too high and the empty ones too low, so the real gap may be much wider than r²SCAN's.", "r²SCAN can choose the wrong magnetic order, or give one to a crystal that really has none."], "caution": "Some of these results are doubtful; see the notes after them.", "values": {"refractive_index_at_long_wavelengths": 4.12, "electronic_permittivity": 17.0, "refractive_index_at_589_nm": 3.05, "refractive_index_at_589_nm_by_polarisation": {"along b": 2.99, "nearly perpendicular to the ab plane": 3.08, "at 5° from a": 3.09}, "birefringence_at_long_wavelengths": 1.499, "birefringence_at_589_nm": 0.099, "abbe_number": null, "onset_of_direct_absorption_at_1_per_μm_eV": 0.74, "onset_above_band_gap_eV": 0.19, "onset_of_direct_absorption_at_10_per_μm_eV": 0.75, "direct_absorption_at_589_nm_per_μm": 13, "efficiency_of_an_ideal_solar_cell_0.5_μm_thick_by_direct_absorption_percent": 15.2}, "structure": {"cell": {"a": 6.237, "b": 7.202, "c": 10.641, "beta": 124.71}, "sites": [["U", "4e", 0.2828, 0.1202, 0.7476], ["Ta", "2a", 0, 0, 0], ["S", "4e", 0.1342, 0.0325, 0.2629], ["S", "4e", 0.2114, 0.6946, 0.0605], ["S", "4e", 0.3916, 0.1657, 0.061]], "relaxed_in": "r²SCAN", "starting_structure": "a guess, made by putting other elements into a known structure and scaling its cell"}, "ground_state": {"method": "r²SCAN", "program": "dft", "energy_above_hull_meV_per_atom": 21, "magnetic_order": "antiferromagnetic"}, "notes_on_the_results": {"notes": ["Every transition is moved up by 0.53 eV, which makes the least direct gap 0.74 eV, as in HSE06. The band gap in HSE06 is 0.55 eV, and without phonons nothing is absorbed between the two.", "The transition across r²SCAN's least direct gap is weak: its Kane energy 2|p|²/m is 0.12 eV, as a mean over polarisations. The first transition at that point whose mean Kane energy is 1 eV or more lies 2.71 eV higher. But absorption is strong just above that gap, so the transition across the least direct gap doesn't describe the edge.", "Up to 8 eV, the mean ε₂, smoothed by 0.1 eV, has peaks of 21 at 0.8 eV, 9.3 at 3.0 eV and 8.5 at 7.0 eV.", "Light of 589 nm lies above the direct gap, so the index there is the real part of a complex one, which we haven't tested and which can change fast with the wavelength. The mean index rises by 0.6858 from 656 to 486 nm, for an Abbe number of 3.0, which doesn't count, since the crystal absorbs at or near those wavelengths.", "Sunlight (AM1.5G) offers 64.8 mA/cm² above the band gap of 0.55 eV, of which a film 500 nm thick on a mirror, with no reflection at its front, absorbs 58.1 by direct transitions. With only the radiative loss of a perfect absorber with that gap, a film's efficiency would be 15.2%. That is as uncertain as the absorption near the edge.", "The shift exceeds the gap that it corrects, so the strength of the absorption near the edge is uncertain. Where that absorption is strong, the index is uncertain too, even at long wavelengths. In a magnet one shift for all transitions is crude, and those within an ion's own shell, which colour many such crystals, are missing. With uranium, spin–orbit coupling could lower the edge by anything from almost nothing to about 1.2 eV, and no value from this spectrum is corrected for that. If p, d or f levels of uranium form a band edge, spin–orbit coupling mixes them, which can brighten a weak or forbidden transition, though not one that parity forbids. r²SCAN misplaces the f levels of uranium, so the transitions from or to them are unreliable.", "HSE06 can hold up moments and open a false gap in a compound of a 4d or 5d metal that is really a metal, as many ruthenates and molybdates are.", "The remaining notes are on the crystal's structure and ground state.", "The ground state's band edges weren't searched for again with spin–orbit coupling, so its gap with that may be too wide."]}, "run_times": {"this_property": ["HSE06 single point with band energies, 5 runs (36 atoms, 12 k-points, spin-polarised): from 11 min to 31 min (both of those: bands at 8 k-points) on 32 vCPUs (AMD EPYC), summing to 89 min.", "PBEsol+U single point, 5 runs (36 atoms, 6 k-points, spin-polarised): 64 s to 2.7 min each on 4 vCPUs, summing to 8.5 min.", "PBEsol+U search for the lowest filling of the orbitals (36 atoms, 6 k-points, spin-polarised, light settings): 8.8 min on 16 vCPUs (Intel Xeon).", "r²SCAN single point with independent-particle optics, 2 runs (36 atoms, 48 k-points, spin-polarised): 3.4 min (1 k-point for the optics, 160 empty bands) and 77 min (263 empty bands, k·p interpolation between the k-points) on 16 vCPUs (Intel Xeon).", "Together these used 72 vCPU-hours."]}}